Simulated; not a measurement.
{"formula": "Sc2Cr2C3", "space_group": "C2/m", "property": "orbital make-up of the electronic states", "method": {"name": "r²SCAN, with Löwdin's projections of the states", "program": "our DFT code", "known_error": "In our tests on 61 crystals, our DFT code and VASP agreed within 0.05 eV on a centre and 1 point on a share nine times in ten, but another choice of orbitals often changes a share by 10 to 60% of itself, and typically moves a centre by 0.1 eV, or by 0.3 for an early metal's d and 0.7 for a metal's p."}, "notes": ["Our DFT code projects the states on free atoms' orbitals, made orthogonal by Löwdin's method, and our own script averages over energy, so counts and shares are approximate.", "A shell's centre is the mean energy of the middle 80% of its filled states, over all its element's atoms, and its marks are the means around their 10% and 90% points. Its count includes its share of the bonds, so a formally empty shell has one too.", "Energies are from the Fermi level, and states are counted down to −17 eV. A shell may have gaps between its marks, so its centre is a mean and needn't be a level. Weight in a distant band can pull a mark far out, and the centre too.", "Densities of states are of both spins, and are converged to about 5%, except beside narrow peaks and in dips. Those at the Fermi level are averaged over about 0.1 eV, so beside a steep edge they take in its tail.", "The rest of the states lies in shells that aren't named, such as most elements' outer s, or in no orbital, as between the atoms. Most metals' empty p shells aren't projected on, so their neighbours' counts and shares take in part of that weight.", "The d shell of Sc is wide enough to take in part of the neighbours' states, so its weight in the filled states and at the Fermi level can be too high.", "The remaining notes are on the crystal's structure and ground state.", "r²SCAN puts the magnetic metals Cr, Fe and Co too low in energy beside many of their compounds, so one that has been made can seem unstable, most of all where that element is among its competing phases."], "caution": "The crystal's structure or ground state is in some doubt; see the notes after the results.", "values": {"filled_shells": {"Sc 3d": {"electrons_per_atom": 1.8, "centre_eV": null, "lower_mark_eV": null, "upper_mark_eV": -0.5}, "Cr 3d": {"electrons_per_atom": 5.0, "centre_eV": -2.84, "lower_mark_eV": null, "upper_mark_eV": -0.6}, "C 2p": {"electrons_per_atom": 3.3, "centre_eV": -3.74, "lower_mark_eV": -5.3, "upper_mark_eV": -1.9}}, "states_at_the_fermi_level_per_eV_per_atom": 0.38, "mean_states_per_eV_per_atom_in_ranges_from_the_fermi_level": {"−1.5 to 0 eV": 0.57, "−0.3 to 0 eV": 0.44, "0 to 0.3 eV": 0.4, "0 to 1.5 eV": 0.56}, "shares_at_the_fermi_level_percent": {"Cr 3d": 62, "Sc 3d": 24, "C 2p": 11, "the rest": 4}, "states_at_the_fermi_level_per_eV_per_atom_of_its_element": {"Sc 3d": 0.31, "Cr 3d": 0.82, "C 2p": 0.095}}, "structure": {"cell": {"a": 10.368, "b": 3.165, "c": 5.273, "beta": 108.33}, "sites": [["Sc", "4i", 0.386, 0, 0.6867], ["Cr", "4i", 0.1508, 0, 0.8767], ["C", "2a", 0, 0, 0], ["C", "4i", 0.2773, 0, 0.2453]], "relaxed_in": "r²SCAN", "starting_structure": "a calculated one, made by putting other elements into a structure from the Materials Project or the Crystallography Open Database and relaxing it with the learned potential PET-OMat"}, "ground_state": {"method": "r²SCAN", "program": "our DFT code", "energy_above_hull_meV_per_atom": 29, "magnetic_order": "antiferromagnetic", "kind_of_order_is_decided_in_this_method": false}, "notes_on_the_results": {"notes": ["Part of Sc 3d lies far down, among the s bands, which pull its lower mark down to −8.6 eV, and can pull its centre too, which comes out at −2.79 eV, so neither is given as a value.", "Part of Cr 3d lies far down, among the s bands, which pull its lower mark down to −6.8 eV, so that isn't given as a value.", "Within 1.5 eV of the Fermi level the density of states, per eV and atom and averaged over about 0.1 eV, is highest (0.88) at −1.15 eV. It stays above half of that from −1.43 to −0.58 eV. Within 1.5 eV of the Fermi level it is lowest (0.30) at +0.10 eV.", "The remaining notes are on the crystal's structure and ground state.", "The crystal lies 29 meV per atom above another structure of this formula, one built by analogy with a form of Sc₂V₂C₃, in space group C2/m too but with its atoms arranged differently.", "The magnetic order is undecided, since the lowest states are too close to rank with confidence. DFT often gives a metal weak moments that the real one lacks, so this one's may not be real."]}, "run_times": {"this_property": ["Our DFT code, r²SCAN single point with density of states (7 atoms, 1,008 k-points, 6,292-point k-mesh for the density of states, spin-polarised): 1.8 min on 16 vCPUs (AMD EPYC)."]}}